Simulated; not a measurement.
{"formula": "Ca3SbBO3", "space_group": "P6_3/mmc", "property": "elastic stiffness", "method": {"name": "r²SCAN, from the stresses under strains of about 1% with the atoms relaxed, at 0 K", "program": "dft", "known_error": "In our tests of r²SCAN on semiconductors and insulators without moments, the bulk modulus was typically 6% from the measured one (167 crystals), and the shear modulus 4%, mostly too high (57)."}, "notes": ["The constants are the independent ones, in Voigt's notation, with x along a and y in the plane of a and b.", "The first three moduli are a polycrystal's, as Hill's means of Reuss's and Voigt's bounds, and they give the sound speeds and the Debye temperature. The hydrostatic bulk modulus is a single crystal's, in the limit of zero pressure. The minimum conductivity is Cahill's estimate of what vibrations alone would carry in the same solid fully disordered, at high temperature, and isn't the crystal's.", "An elastically stable crystal can still have unstable vibrations.", "The values leave out spin–orbit coupling.", "The remaining notes are on the crystal's structure and ground state.", "The gap in r²SCAN is typically 20 to 30% too narrow, by our tests.", "With spin–orbit coupling a gap in r²SCAN is usually too narrow, so it needn't be nearer the real one than the gap without."], "structure": {"cell": {"a": 5.132, "c": 12.781}, "sites": [["Ca", "2b", 0, 0, 0.25], ["Ca", "4f", "1/3", "2/3", 0.6135], ["Sb", "2a", 0, 0, 0], ["B", "2c", "1/3", "2/3", 0.25], ["O", "6h", 0.4879, 0.9758, 0.25]], "relaxed_in": "r²SCAN", "starting_structure": "a calculated one, made by putting other elements into a structure from the Materials Project or the Crystallography Open Database and relaxing it with the learned potential PET-OMat"}, "values": {"bulk_modulus_GPa": 66.8, "shear_modulus_GPa": 45.7, "young_modulus_GPa": 112, "poisson_ratio": 0.22, "elastically_stable": true, "elastic_constants_GPa": {"C11": 152, "C12": 43.3, "C13": 29.1, "C33": 106, "C44": 37.6}, "density_g_per_cm3": 3.43, "hydrostatic_bulk_modulus_GPa": 65.4, "bulk_modulus_bounds_GPa": [65.4, 68.1], "shear_modulus_bounds_GPa": [44.9, 46.5], "universal_anisotropy_index": 0.22, "bulk_over_shear_modulus": 1.46, "young_moduli_along_x_y_z_GPa": [135, 135, 97.6], "linear_compressibilities_along_x_y_z_per_TPa": [4.05, 4.05, 7.19], "longitudinal_sound_speed_km_per_s": 6.1, "transverse_sound_speed_km_per_s": 3.65, "mean_sound_speed_km_per_s": 4.04, "debye_temperature_K": 457, "minimum_lattice_thermal_conductivity_W_per_m_K": 1.1}, "ground_state": {"method": "r²SCAN", "program": "dft", "energy_above_hull_meV_per_atom": 0, "magnetic_order": "none"}, "run_times": {"this_property": ["r²SCAN relaxation in a fixed cell for the elastic constants, 4 runs (16 atoms, 108 k-points, 4 steps): 7 to 14 s each on 16 vCPUs (AMD EPYC), summing to 42 s."]}}